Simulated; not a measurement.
{"formula": "Ti3Ta2B6", "space_group": "Cmmm", "property": "electric field gradients and quadrupole couplings", "method": {"name": "r²SCAN", "program": "dft", "known_error": "In our tests on 74 crystals, 83 quadrupole couplings of various elements lay typically 10% from the measured ones, and within 25% four times in five, though small ones can be far off."}, "notes": ["The gradients are for atoms at rest. Vzz is the tensor's principal value of largest size. A coupling is the size of eQVzz/h, for the isotope's tabulated quadrupole moment Q (Stone, IAEA, INDC(NDS)-0833, 2021). A site's number counts its element's sites in the structure's order.", "Spin–orbit coupling is left out, which can move the gradients at and beside Ta. In our tests it moved some heavy elements' by next to nothing, and Bi's in Bi₂Se₃ by over half."], "caution": "Some of these results are doubtful; see the notes after them.", "structure": {"cell": {"a": 3.066, "b": 22.432, "c": 3.275}, "sites": [["Ti", "2a", 0, 0, 0], ["Ti", "4j", 0, 0.1951, 0.5], ["Ta", "4i", 0, 0.3849, 0], ["B", "4i", 0, 0.2718, 0], ["B", "4j", 0, 0.0815, 0.5], ["B", "4j", 0, 0.461, 0.5]], "relaxed_in": "r²SCAN", "starting_structure": "a calculated one from the Open Quantum Materials Database"}, "values": {"sites": {"Ti1": {"Vzz_1e21_V_per_m2": 1.91, "asymmetry": 0.34, "isotope": "49Ti", "quadrupole_coupling_size_MHz": 11.4, "highest_NQR_line_MHz": 2.41}, "Ti2": {"Vzz_1e21_V_per_m2": 1.41, "asymmetry": 0.89, "isotope": "49Ti", "quadrupole_coupling_size_MHz": 8.43, "highest_NQR_line_MHz": 1.65}, "Ta": {"Vzz_1e21_V_per_m2": -10.0, "asymmetry": 0.87, "isotope": "181Ta", "quadrupole_coupling_size_MHz": 767, "highest_NQR_line_MHz": 151}, "B1": {"Vzz_1e21_V_per_m2": -0.09, "asymmetry": 0.43, "Vzz_axis": "along c", "isotope": "11B", "quadrupole_coupling_size_MHz": 0.087, "highest_NQR_line_MHz": 0.045}, "B2": {"Vzz_1e21_V_per_m2": 0.16, "asymmetry": 0.88, "Vzz_axis": "along b", "isotope": "11B", "quadrupole_coupling_size_MHz": 0.153, "highest_NQR_line_MHz": 0.086}, "B3": {"Vzz_1e21_V_per_m2": 0.22, "asymmetry": 0.92, "Vzz_axis": "along a", "isotope": "11B", "quadrupole_coupling_size_MHz": 0.211, "highest_NQR_line_MHz": 0.12}}}, "ground_state": {"method": "r²SCAN", "program": "dft", "energy_above_hull_meV_per_atom": 11, "magnetic_order": "none"}, "notes_on_the_results": {"notes": ["By Löwdin's projections, B1's p orbital along the axis of Vzz holds 0.96 electrons, and the two across it 0.90 each on average; B2's p orbital along the axis of Vzz holds 0.92 electrons, and the two across it 0.90 each on average; B3's p orbital along the axis of Vzz holds 0.84 electrons, and the two across it 0.91 each on average. These counts move charge from anions to cations, so they compare only between sites with like neighbours, and to about 0.03 electron. In our tests an imbalance of under 0.2 electron followed the gradient poorly.", "At Ti1, Ti2 and Ta, a coarser mesh of k-points may change the gradient by up to a quarter, or by 0.04 × 10²¹ V/m² where it is small.", "Where the asymmetry is near 1, Vzz's sign and axis say little.", "The remaining notes are on the crystal's structure and ground state.", "Another structure of this formula, one from OQMD in space group Cmmm too but with its atoms arranged differently, lies 9 meV per atom below the crystal."]}, "run_times": {"this_property": ["r²SCAN single point with electric field gradients, 2 runs (11 atoms): 9 s (960 k-points) and 21 s (2,375 k-points) on 16 vCPUs (Intel Xeon).", "r²SCAN single point (11 atoms, 960 k-points): 17 s on 16 vCPUs (Intel Xeon).", "Together these used 13 vCPU-minutes."]}}